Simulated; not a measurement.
{"formula": "Sr2IrPt3Sb4", "space_group": "P-4m2", "property": "electric field gradients and quadrupole couplings", "method": {"name": "r²SCAN", "program": "dft", "known_error": "These runs use's own PAW data, which differ from the ground state's."}, "notes": ["The gradients are for atoms at rest. Vzz is the tensor's principal value of largest size. A coupling is the size of eQVzz/h, for the isotope's tabulated quadrupole moment Q (Stone, IAEA, INDC(NDS)-0833, 2021). A site's number counts its element's sites in the structure's order.", "Spin–orbit coupling is left out, which can move the gradients at and beside Ir, Pt and Sb. In our tests it moved some heavy elements' by next to nothing, and Bi's in Bi₂Se₃ by over half."], "structure": {"cell": {"a": 4.693, "c": 10.515}, "sites": [["Sr", "2g", 0, 0.5, 0.2437], ["Ir", "1a", 0, 0, 0], ["Pt", "1b", 0.5, 0.5, 0], ["Pt", "2g", 0, 0.5, 0.6259], ["Sb", "1c", 0.5, 0.5, 0.5], ["Sb", "1d", 0, 0, 0.5], ["Sb", "2g", 0, 0.5, 0.8775]], "relaxed_in": "r²SCAN", "starting_structure": "a calculated one from the Alexandria database"}, "values": {"sites": {"Sr": {"Vzz_1e21_V_per_m2": -0.59, "asymmetry": 0.46, "isotope": "87Sr", "quadrupole_coupling_size_MHz": 4.32, "highest_NQR_line_MHz": 0.708}, "Ir": {"Vzz_1e21_V_per_m2": -1.06, "asymmetry": 0.0, "Vzz_axis": "along c", "isotope": "191Ir", "quadrupole_coupling_size_MHz": 21.0, "highest_NQR_line_MHz": 10.5}, "Pt1": {"Vzz_1e21_V_per_m2": 2.79, "asymmetry": 0.0}, "Pt2": {"Vzz_1e21_V_per_m2": -2.21, "asymmetry": 0.06}, "Sb1": {"Vzz_1e21_V_per_m2": -16.9, "asymmetry": 0.0, "isotope": "121Sb", "quadrupole_coupling_size_MHz": 222, "highest_NQR_line_MHz": 66.5}, "Sb2": {"Vzz_1e21_V_per_m2": -17.0, "asymmetry": 0.0, "isotope": "121Sb", "quadrupole_coupling_size_MHz": 223, "highest_NQR_line_MHz": 66.8}, "Sb3": {"Vzz_1e21_V_per_m2": 4.23, "asymmetry": 0.62, "isotope": "121Sb", "quadrupole_coupling_size_MHz": 55.6, "highest_NQR_line_MHz": 15.7}}}, "ground_state": {"method": "r²SCAN", "program": "dft", "energy_above_hull_meV_per_atom": 66, "magnetic_order": "none"}, "notes_on_the_results": {"notes": ["By Löwdin's projections in the DFT code, Ir's d orbitals hold 8.30 electrons, and dxy + dx²−y² − (dxz + dyz)/2 − dz² is −0.08, with z along the axis of Vzz. These counts move charge from anions to cations, so they compare only between sites with like neighbours, and to about 0.03 electron. A positive imbalance makes Vzz more positive, but uneven p orbitals, which aren't counted, often outweigh it.", "The gradient at Pt1 and Pt2 is what is left of large parts that cancel.", "The gradient at Ir is less sure than the known error says.", "At Sr, Pt1, Pt2, Sb1, Sb2 and Sb3, a coarser mesh of k-points may change the gradient by up to a quarter, or by 0.04 × 10²¹ V/m² where it is small.", "We haven't compared a gradient at Pt1 and Pt2 with measurement, so the known error doesn't cover it."]}, "run_times": {"this_property": ["r²SCAN single point with electric field gradients (10 atoms, 1,690 k-points): 2.2 min on 4 vCPUs (Intel Xeon).", "r²SCAN single point with electric field gradients on a coarser k-mesh as a check (10 atoms, 784 k-points): 89 s on 4 vCPUs (Intel Xeon).", "r²SCAN single point (10 atoms, 384 k-points): 32 s on 4 vCPUs (AMD EPYC).", "Together these used 17 vCPU-minutes."]}}